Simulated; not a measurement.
{"formula": "CaNiRhAs2", "space_group": "P4/nmm", "property": "electric field gradients and quadrupole couplings", "method": {"name": "r²SCAN", "program": "our DFT code", "known_error": "In our tests on 74 crystals, 83 quadrupole couplings of various elements lay typically 10% from the measured ones, and within 25% four times in five, though small ones can be far off."}, "notes": ["The gradients are for atoms at rest. Vzz is the tensor's principal value of largest size. A coupling is the size of eQVzz/h, for the isotope's tabulated quadrupole moment Q (Stone, IAEA, INDC(NDS)-0833, 2021). A site's number counts its element's sites in the structure's order.", "The gradient at Ni is less sure than the known error says. In our repeats of gradients over 0.3 × 10²¹ V/m² that passed our other checks, our DFT code's and VASP's sizes differed by over a quarter at 17 of 48 sites of Ni and 12 of 44 of Ir, against 4% of all others."], "caution": "Some of these results are doubtful; see the notes after them.", "structure": {"origin_choice": 2, "cell": {"a": 4.159, "c": 9.699}, "sites": [["Ca", "2c", 0.25, 0.25, 0.2589], ["Ni", "2c", 0.25, 0.25, 0.6181], ["Rh", "2a", 0.75, 0.25, 0], ["As", "2b", 0.75, 0.25, 0.5], ["As", "2c", 0.25, 0.25, 0.8564]], "relaxed_in": "r²SCAN", "starting_structure": "a guess, made by putting other elements into another crystal's structure, and relaxing or resizing it with learned potentials"}, "values": {"sites": {"Ca": {"Vzz_1e21_V_per_m2": -0.13, "asymmetry": 0.0, "isotope": "43Ca", "quadrupole_coupling_size_MHz": 0.125, "highest_NQR_line_MHz": 0.027}, "Ni": {"Vzz_1e21_V_per_m2": -0.64, "asymmetry": 0.0, "isotope": "61Ni", "quadrupole_coupling_size_MHz": 2.52, "highest_NQR_line_MHz": 1.26}, "Rh": {"Vzz_1e21_V_per_m2": -1.97, "asymmetry": 0.0}, "As1": {"Vzz_1e21_V_per_m2": -12.1, "asymmetry": 0.0, "Vzz_axis": "along c", "isotope": "75As", "quadrupole_coupling_size_MHz": 90.7, "highest_NQR_line_MHz": 45.3}, "As2": {"Vzz_1e21_V_per_m2": -5.77, "asymmetry": 0.0, "Vzz_axis": "along c (towards a neighbouring Ni)", "isotope": "75As", "quadrupole_coupling_size_MHz": 43.4, "highest_NQR_line_MHz": 21.7}}}, "ground_state": {"method": "r²SCAN", "program": "our DFT code", "energy_above_hull_meV_per_atom": 0, "magnetic_order": "none"}, "notes_on_the_results": {"notes": ["By Löwdin's projections, As1's p orbital along the axis of Vzz holds 1.40 electrons, and the two across it 1.16 each on average; As2's p orbital along the axis of Vzz holds 1.26 electrons, and the two across it 1.22 each on average. These counts move charge from anions to cations, so they compare only between sites with like neighbours, and to about 0.03 electron. In our tests such counts followed large changes of a gradient, but not always those of about 10%.", "At Ca, Ni and Rh, a coarser mesh of k-points may change the gradient by up to a quarter, or by 0.04 × 10²¹ V/m² where it is small."]}, "run_times": {"this_property": ["Our DFT code, r²SCAN single point with electric field gradients (10 atoms, 2,352 k-points): 25 s on 16 vCPUs (AMD EPYC).", "Our DFT code, r²SCAN single point with electric field gradients (10 atoms, 1,152 k-points): 39 s on 4 vCPUs (AMD EPYC).", "Our DFT code, r²SCAN single point (10 atoms, 576 k-points): 32 s on 4 vCPUs (AMD EPYC).", "Together these used 11 vCPU-minutes."]}}